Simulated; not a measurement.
{"formula": "CdInVCl6", "space_group": "C2", "property": "refractive index and optical absorption", "method": {"name": "r²SCAN+U+rVV10 by independent particles, moved to HSE06's gap, without excitons, local fields, phonons or spin–orbit coupling", "program": "dft", "known_error": "We have no test on magnets, and in our tests on 54 other crystals with direct gaps over 1.2 eV, it missed the refractive index measured below the gap by 3% on average."}, "notes": ["Spin–orbit coupling, which is left out, may change the gap and this spectrum.", "HSE06 can hold up moments and open a false gap in a compound that is really a metal, as many with one d electron or a mixed valence are.", "The onsets share the error of HSE06's gap. In our tests on 44 magnetic insulators of 3d metals, HSE06 missed the measured gap, mostly an edge of absorption, by 0.7 eV on average, and was usually too wide.", "Coordinates of k are in the reciprocal axes of the conventional cell.", "The remaining notes are on the crystal's structure and ground state.", "In our tests on five chlorides and bromides, the gap in r²SCAN with a U was up to 1.5 eV too narrow.", "r²SCAN+U+rVV10 can choose the wrong magnetic order, or give one to a crystal that really has none.", "With a U, an order of the d orbitals can distort a crystal far more than it really does."], "caution": "Some of these results are doubtful; see the notes after them.", "values": {"refractive_index_at_long_wavelengths": 2.04, "electronic_permittivity": 4.16, "refractive_index_at_589_nm": 1.64, "refractive_index_at_589_nm_by_polarisation": {"at 38° from c": 1.16, "along b": 1.86, "at 37° from a": 1.92}, "birefringence_at_long_wavelengths": 0.157, "birefringence_at_589_nm": 0.76, "abbe_number": null, "onset_of_direct_absorption_at_1_per_μm_eV": 1.69, "onset_above_band_gap_eV": 0.18, "onset_of_direct_absorption_at_10_per_μm_eV": 1.84, "direct_absorption_at_589_nm_per_μm": 11, "efficiency_of_an_ideal_solar_cell_0.5_μm_thick_by_direct_absorption_percent": 21.5}, "structure": {"cell": {"a": 6.575, "b": 11.37, "c": 6.536, "beta": 90.84}, "sites": [["Cd", "2a", 0, 0, 0], ["In", "2b", 0, 0.3318, 0.5], ["V", "2a", 0, 0.6646, 0], ["Cl", "4c", 0.1223, 0.8205, 0.2196], ["Cl", "4c", 0.1687, 0.5273, 0.2183], ["Cl", "4c", 0.2042, 0.1542, 0.2152]], "relaxed_in": "r²SCAN+U+rVV10 (U = 1 eV on V)", "starting_structure": "a calculated one from the Alexandria database"}, "ground_state": {"method": "r²SCAN+U+rVV10", "program": "dft", "energy_above_hull_meV_per_atom": 105, "magnetic_order": "ferromagnetic", "kind_of_order_is_decided_in_this_method": false}, "notes_on_the_results": {"notes": ["Every transition is moved up by 0.97 eV, which makes the least direct gap 1.67 eV, as in HSE06. The band gap in HSE06 is 1.52 eV, and without phonons nothing is absorbed between the two.", "The transition across r²SCAN+U+rVV10's least direct gap, at the zone-boundary point k = (0, 0, 0.5), is weak: its Kane energy 2|p|²/m is 0.09 eV, as a mean over polarisations. The first transition at that point whose mean Kane energy is 1 eV or more lies 2.94 eV higher.", "Some polarisation reaches 1 per μm at 1.67 eV, and at 1.79 eV all of them do, a spread of 0.12 eV. The first polarisation lies at 12° from a and the last along b, 90° apart.", "Up to 9 eV, the mean ε₂, smoothed by 0.1 eV, has 5 peaks, of which the lowest in energy and the most prominent are 3.0 at 1.9 eV, 1.6 at 3.6 eV, 1.5 at 4.6 eV and 4.6 at 6.4 eV.", "Light of 589 nm lies above the direct gap, so the index there is the real part of a complex one, which we haven't tested and which can change fast with the wavelength. The mean index doesn't rise from 656 nm to 486, where it is 2.45 and 1.95, so it has no Abbe number.", "Sunlight (AM1.5G) offers 28.3 mA/cm² above the band gap of 1.52 eV, of which a film 500 nm thick on a mirror, with no reflection at its front, absorbs 19.3 by direct transitions. With only the radiative loss of a perfect absorber with that gap, a film's efficiency would be 21.5%. That is as uncertain as the absorption near the edge.", "The shift exceeds the gap that it corrects, so the strength of the absorption near the edge is uncertain. Where that absorption is strong, the index is uncertain too, even at long wavelengths. In a magnet one shift for all transitions is crude, and those within an ion's own shell, which colour many such crystals, are missing.", "The remaining notes are on the crystal's structure and ground state.", "The crystal's relaxation began in space group P312 with 9 atoms in the primitive cell, and didn't keep that symmetry.", "The magnetic order is undecided, since the lowest states are too close to rank with confidence.", "The gap depends on the order: in r²SCAN+U+rVV10 and on the same k-points, another state, with opposed spins and no net moment, has a gap that is 0.10 eV wider."]}, "run_times": {"this_property": ["HSE06 single point with band energies (9 atoms, 36 k-points, bands at 4 k-points, spin-polarised): 52 s on 16 vCPUs (Intel Xeon).", "r²SCAN+U+rVV10 single point with independent-particle optics (9 atoms, 192 k-points, 95 bands, k·p interpolation between the k-points, spin-polarised): 56 s on 16 vCPUs (AMD EPYC).", "r²SCAN+U+rVV10 single point with independent-particle optics (9 atoms, 192 k-points, 1 k-point for the optics, 20 empty bands, spin-polarised): 54 s on 16 vCPUs (AMD EPYC).", "Together these used 43 vCPU-minutes."]}}